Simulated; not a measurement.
{"formula": "Co3Ga4", "space_group": "R-3m", "property": "Bader charges", "method": {"name": "r²SCAN, with Bader's analysis of the density", "program": "our DFT code", "known_error": "In our tests on over 100 crystals, our DFT code's and VASP's mean charges of an element differed by 0.01 e in the median, and by about 0.3 e at most, in perchlorates, where our DFT code's match a calculation with all the electrons."}, "notes": ["Sites are numbered by element in the order of the structure's list, and are given only where an element's atoms differ by 0.05 e or more.", "A Bader charge is not an oxidation state: in a salt it's usually smaller, and in an alloy it also counts how the atoms share the space.", "Our own script averages the atoms' charges, and gives any maximum of the density on a bond between two like atoms of a non-metal or metalloid to those atoms.", "Electrons between the atoms, as in an electride, count as an atom's unless the density has a maximum there.", "The remaining notes are on the crystal's structure and ground state.", "r²SCAN puts the magnetic metals Cr, Fe and Co too low in energy beside many of their compounds, so one that has been made can seem unstable, most of all where that element is among its competing phases."], "caution": "The crystal's structure or ground state is in some doubt; see the notes after the results.", "values": {"mean_charges_e": {"Co": -0.38, "Ga": 0.29}, "charges_of_unlike_sites_e": {"Co1": -0.21, "Co2": -0.47}, "mean_basin_volumes_Å3": {"Co": 12.4, "Ga": 13.2}}, "structure": {"cell": {"a": 4.016, "c": 19.319}, "sites": [["Co", "3a", 0, 0, 0], ["Co", "6c", 0, 0, 0.2544], ["Ga", "6c", 0, 0, 0.1292], ["Ga", "6c", 0, 0, 0.3811]], "relaxed_in": "r²SCAN", "starting_structure": "a calculated one from the Alexandria database"}, "ground_state": {"method": "r²SCAN", "program": "our DFT code", "energy_above_hull_meV_per_atom": 34, "magnetic_order": "antiferromagnetic"}, "notes_on_the_results": {"notes": ["The remaining notes are on the crystal's structure and ground state.", "DFT often gives a metal weak moments that the real one lacks, so this one's may not be real.", "In its magnetic order, a distortion shifts atoms by up to 0.01 Å, which is averaged out in the structure that is given."]}, "run_times": {"this_property": ["Our DFT code, r²SCAN single point with Bader charges (14 atoms, 648 k-points, spin-polarised): 80 s on 16 vCPUs (AMD EPYC)."]}}